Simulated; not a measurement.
{"formula": "Np2Ti2O5S2", "space_group": "I4/mmm", "property": "relaxed structure and formation energy", "method": {"name": "r²SCAN", "program": "dft", "known_error": "On compounds of Pa to Cm in our tests, with or without rVV10, it missed over 50 measured formation enthalpies by 0.07 to 0.08 eV per atom and 147 volumes by 2.2% on average. Its competing phases and elements may have used any of our builds."}, "notes": ["A learned potential took the relaxation's first steps, and DFT finished it. No distortion of lower symmetry was looked for, except any that an order of spins or orbitals brings, so the crystal may be unstable against one.", "The values with spin–orbit coupling rest on a further run, with no atom moved and the spins started along c. All the others leave it out. With Pa to Cm we haven't tested the coupling's effect on the formation energy against measurement, and it can differ much between functionals and between programs.", "In our tests the cohesive energies of 22 transition metals missed by 0.4 eV per atom on average, and a compound carries its elements' errors in proportion.", "In our tests the cohesive energies of Th to Cm missed by up to 1 eV per atom.", "A label such as O1 counts that element's sites, in the structure's order.", "Our list of phases has no other structure of this formula, so none was compared.", "A partly filled 5f shell has several states in r²SCAN, and a calculation can end in one that is up to 0.1 eV per atom above the lowest, with another gap and another ranking of the magnetic orders.", "The moments on neptunium are the spins alone, without the orbital moment, which opposes the spin and is usually as large or larger. The real moments on neptunium, and their order, may be quite different, or they may vanish.", "Neptunium has no stable isotope, so this crystal is radioactive.", "r²SCAN can choose the wrong magnetic order, or give one to a crystal that really has none."], "caution": "Some of these results are doubtful; see the notes after them.", "values": {"formation_energy_eV_per_atom": -3.07, "energy_above_hull_meV_per_atom": 0, "cohesive_energy_eV_per_atom": 6.54, "band_gap_eV": 0.07, "gap_is_direct": false, "least_direct_gap_eV": 0.09, "density_g_per_cm3": 6.93, "volume_Å3_per_atom": 15.55, "magnetic_order": "ferromagnetic", "kind_of_order_is_decided_in_this_method": false, "net_moment_μB_per_formula_unit": 8.0, "formation_energy_with_spin_orbit_eV_per_atom": -3.039, "band_gap_with_spin_orbit_eV": 0.0, "dimensions_of_bonding": 3, "is_polar": false, "nearest_neighbours_Å": {"Ti–O": 1.8, "Np–O": 2.48, "Np–S": 2.87}, "neighbours": {"Np": "4 O at 2.48 Å and 5 S (4 at 2.87 and 1 at 3.02 Å)", "Ti": "5 O (1 at 1.80 and 4 at 1.98 Å) and 1 S at 2.90 Å [TiO₅S octahedron, uneven bonds, angles 77 to 103°]", "O1": "2 Ti at 1.80 Å (180° apart)", "O2": "2 Ti at 1.98 Å (154° apart) and 2 Np at 2.48 Å", "S": "5 Np (4 at 2.87 and 1 at 3.02 Å) and 1 Ti at 2.90 Å"}, "shortest_distances_of_other_pairs_Å": {"Np–Ti": 3.38, "Ti–Ti": 3.59, "Np–Np": 3.85}, "lowest_mixture_of_other_formulas": [{"formula": "NpTi2O6", "space_group": "C2/m", "share_of_atoms": 0.409, "formation_energy_eV_per_atom": -3.461, "structure_is_by_analogy": true}, {"formula": "Np2S3", "space_group": "Pnma", "share_of_atoms": 0.284, "formation_energy_eV_per_atom": -2.181, "structure_is_from": "the Materials Project"}, {"formula": "Ti4O7", "space_group": "P-1", "share_of_atoms": 0.25, "formation_energy_eV_per_atom": -3.264, "structure_is_from": "the Materials Project"}, {"formula": "Np2O2S", "space_group": "P-3m1", "share_of_atoms": 0.057, "formation_energy_eV_per_atom": -3.15, "structure_is_from": "the Materials Project"}], "energy_above_that_mixture_meV_per_atom": -40}, "structure": {"cell": {"a": 3.854, "c": 23.021}, "sites": [["Np", "4e", 0, 0, 0.335], ["Ti", "4e", 0, 0, 0.0781], ["O", "2a", 0, 0, 0], ["O", "8g", 0, 0.5, 0.0975], ["S", "4e", 0, 0, 0.204]], "relaxed_in": "r²SCAN", "before_relaxation": {"source": "a calculated one from the Alexandria database", "space_group": "I4/mmm", "cell": {"a": 3.849, "c": 22.93}, "sites": [["Np", "4e", 0, 0, 0.3338], ["Ti", "4e", 0, 0, 0.0793], ["O", "2a", 0, 0, 0], ["O", "8g", 0, 0.5, 0.1012], ["S", "4e", 0, 0, 0.2062]]}}, "notes_on_the_results": {"notes": ["The hull is built from a list of measured and predicted phases of these elements, in the same method. Most of those were relaxed by a learned potential and then loosely by DFT, which in a few left the potential's cell as it was. Where a further search of such a phase's structure and magnetic order ended lower and lowers the hull, that result counts.", "Through its 4 O and 5 S, Np shares faces with 4 Np and 4 Ti, edges with 4 Np, and corners with 4 Np and 1 Ti. Through its 5 O and 1 S, Ti shares faces with 4 Np, and corners with 1 Np and 5 Ti (Ti–O–Ti 154 to 180°).", "The formation energy is relative to α-Np, ω-Ti (lower in r²SCAN than its usual form), O₂ molecules and orthorhombic S₈.", "The relaxed crystal is itself among the listed phases, one from Alexandria.", "The magnetic order is undecided, since the lowest states are too close to rank with confidence.", "A distortion to a lower symmetry strains the crystal by up to 0.6% and shifts atoms by up to 0.03 Å, which is averaged out in the structure that is given. Before that averaging, Np has 4 O (1 at 2.45, 2 at 2.47 and 1 at 2.50 Å).", "The band gap runs from the top of the valence bands at a point near k = (0.13, 0.07, 0.25) in the majority spin to the bottom of the conduction bands at Γ in the other. At their nearest, the two edges' k-points lie 0.24 Å⁻¹ apart. The least direct gap within one spin lies at a point near k = (0.12, 0.01, 0.14). r²SCAN puts the filled 5f levels of neptunium too high and the empty ones too low, so the real gap may be much wider than r²SCAN's, as it was by 1.5 to 2 eV in our tests of three dioxides. Here k is in the reciprocal axes of the conventional cell.", "With spin–orbit coupling it has no gap, as the valence and conduction bands, of both spins together, overlap by at least 0.03 eV."]}, "run_times": {"relaxation_and_ground_state": ["The learned potential PET-OMat, first guess at the structure, which DFT may not use (11 atoms): 7 s on 4 vCPUs (AMD EPYC).", "r²SCAN single point, 9 runs (spin-polarised): from 31 s (11 atoms, 49 k-points) to 2.5 min (11 atoms, 392 k-points) on 4 vCPUs (Intel Xeon), summing to 13 min.", "r²SCAN single point, 11 runs (spin-polarised): from 14 s (22 atoms, 100 k-points, light settings) to 11 min (22 atoms, 315 k-points) on 16 vCPUs, summing to 19 min.", "r²SCAN relaxation, 4 runs (spin-polarised): from 62 s (11 atoms, 128 k-points, 9 steps) to 29 min (22 atoms, 315 k-points, 9 steps) on 16 vCPUs (Intel Xeon), summing to 53 min.", "r²SCAN single point with band energies, 4 runs (11 atoms, spin-polarised): from 17 s (144 k-points, bands at 17 k-points) to 54 s (630 k-points, bands at 316 k-points) on 16 vCPUs (AMD EPYC), summing to 2.7 min.", "r²SCAN+SOC single point with band energies (11 atoms, 144 k-points, bands at 17 k-points): 6.9 min on 16 vCPUs (Intel Xeon).", "Together these used 23 vCPU-hours."]}}